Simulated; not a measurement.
{"material": "amorphous Zr₂Al₂O₇", "defect": "As in place of Al", "method": "These results are calculated by density functional theory, in the hybrid HSE06 unless a key names another functional. The film is modelled by 6 periodic cells, with no surface, which were chosen from 8 for a low energy and a wide gap. First the learned potential PET-MAD-S 1.6 quenched them from the melt at about 60 K/ps, with springs to keep hot anions from pairing. r²SCAN then aged each by keeping whichever of over 100 local disturbances lowered it, and r²SCAN+rVV10 relaxed it to zero stress. Plain r²SCAN then relaxed its atoms once more. Each site is a random Al atom of a cell. The film only relaxes about the defect, and isn't melted or annealed with it, so an impurity that was there during growth may be bonded otherwise. Our plane-wave PAW DFT code relaxed each charge at fixed volume and spin, first in r²SCAN (500 eV) from distorted starts and from the neighbouring charges' structures, and then in HSE06 (450 eV) from the best of those, at Γ. Spin–orbit coupling and zero-point motion are left out. Charged cells have Kumagai and Oba's correction, and vertical levels that of Gake et al., both in our own code, with the film's dielectric constants from perturbation theory in r²SCAN, at Γ in one to three of its cells.", "known_error": "In our tests, mostly on vacancies, H and main-group guests in oxides and nitrides, a site's thermodynamic level in HSE06 moved by 0.05 eV in VASP at the same structures (root mean square), by 0.2 in a cell four times as large, and by 0.2 with 60% more starts, which moved a mean of six sites by 0.1. Most hardly moved, and a few by 1 eV or more. Those starts moved HSE06's vertical levels by 0.4 eV, and formation energies in both HSE06 and r²SCAN by 0.2, apart from two sites in Si₃N₄. Where we compared them, HSE06's gaps of such cells lay from about 1.5 eV under measured ones (SiO₂ and AlN) to about 1 over (Nb₂O₅), so whether a level near an edge is in a real film's gap isn't settled.", "check_against_measurements": "In HSE06, eleven vertical levels in amorphous oxides were 0.9 eV from measured absorption, photoemission and detrapping energies (root mean square), which misses our bar of 0.6, though an absorption also has the attraction that these leave out. The error in a change was 1.2 eV, against 2.1 for predicting none. HSE06's thermodynamic levels in two silicate glasses failed against redox potentials in melts: under 80% of pairs were in order, and changes were worse than predicting none. A melt compensates each charge and these cells don't, and the errors follow the defect's charge, by about 1 eV for each unit.", "definitions": "A level is the Fermi level at which two relaxed charges are equal in energy, whatever barrier lies between them. A vertical level keeps the atoms of its first charge, and has no attraction between electron and hole. Each method's edges are its own highest filled and lowest empty levels of the same cell with nothing added. They can be tail states, and they and the film's own traps can lie on the miscoordinated atoms that a fast quench leaves. U is the level at which a charge gains an electron less that at which it loses one. It is given only at sites where every carrier is on or beside the defect, and the spin on the As changes in both steps with no bond between anions made or broken, so its mean needn't be the difference of the mean levels. A carrier counts as spread if under about half of it lies in a sphere of 15 atoms' volume. So small a cell can't hold a shallow, hydrogen-like state. A state with no unpaired electron is spin-restricted. Each method has its own state of each charge, which is the lowest that it found, except that one with a spread carrier has to be 0.7 eV lower to count, and one with a carrier trapped elsewhere 0.5 eV. Charges that weren't tried can be lower, as the film itself can trap further carriers. A bond is any contact within 0.45 Å of the covalent radii's sum that no third atom bridges at over 80°. Formation energies have the Fermi level at the method's own valence edge, and exchange atoms with black As and fcc Al. They leave out what the glass itself gained, where undoing the defect shows a gain. If the As held all the change, its formal valence would be the charge plus 3.", "charges_tried": ["+2", "+1", "0", "−1"], "sites": 6, "levels": [{"charges": "+2/+1", "above_valence_edge_in_hse06_ev": {"mean": 3.08, "standard_deviation": 0.44, "sites": 6}, "below_conduction_edge_in_hse06_ev": {"mean": 2.19, "standard_deviation": 0.51, "sites": 6}, "above_valence_edge_by_site_in_hse06_ev": [2.91, 3.41, 2.73, 2.57, 3.73, 3.15], "above_valence_edge_in_r2scan_ev": {"mean": 2.16, "standard_deviation": 0.43, "sites": 6}}, {"charges": "+1/0", "above_valence_edge_in_hse06_ev": {"mean": 1.75, "standard_deviation": 0.35, "sites": 6}, "below_conduction_edge_in_hse06_ev": {"mean": 3.52, "standard_deviation": 0.27, "sites": 6}, "above_valence_edge_by_site_in_hse06_ev": [1.97, 1.63, 1.82, 1.47, 1.32, 2.29], "above_valence_edge_in_r2scan_ev": {"mean": 1.0, "standard_deviation": 0.39, "sites": 6}}, {"charges": "0/−1", "above_valence_edge_in_hse06_ev": {"mean": 4.6, "standard_deviation": 0.46, "sites": 6}, "below_conduction_edge_in_hse06_ev": {"mean": 0.67, "standard_deviation": 0.35, "sites": 6}, "above_valence_edge_by_site_in_hse06_ev": [4.68, 5.01, 3.89, 4.31, 4.6, 5.13], "above_valence_edge_in_r2scan_ev": {"mean": 3.74, "standard_deviation": 0.41, "sites": 6}}, {"charges": "+2/0", "above_valence_edge_in_hse06_ev": {"mean": 2.42, "standard_deviation": 0.24, "sites": 6}, "below_conduction_edge_in_hse06_ev": {"mean": 2.86, "standard_deviation": 0.26, "sites": 6}, "above_valence_edge_by_site_in_hse06_ev": [2.44, 2.52, 2.28, 2.02, 2.52, 2.72], "above_valence_edge_in_r2scan_ev": {"mean": 1.58, "standard_deviation": 0.25, "sites": 6}}], "vertical_levels": [{"from_charge": "+2", "to_charge": "+1", "above_valence_edge_in_hse06_ev": {"mean": 4.98, "standard_deviation": 0.15, "sites": 3}, "below_conduction_edge_in_hse06_ev": {"mean": 0.4, "standard_deviation": 0.04, "sites": 3}, "above_valence_edge_by_site_in_hse06_ev": [5.11, null, null, 4.81, null, 5.02], "notes_on_hse06": ["At 3 of the 6 sites there is no value, as a carrier lay away from the defect, the orbital nearest the gap wasn't the defect's, the changed state wasn't found on it, or a calculation failed. The mean leaves such sites out."]}, {"from_charge": "+1", "to_charge": "+2", "above_valence_edge_in_hse06_ev": {"mean": 0.75, "standard_deviation": 0.45, "sites": 6}, "below_conduction_edge_in_hse06_ev": {"mean": 4.52, "standard_deviation": 0.56, "sites": 6}, "above_valence_edge_by_site_in_hse06_ev": [0.63, 0.46, 0.5, 0.33, 1.49, 1.09]}, {"from_charge": "+1", "to_charge": "0", "above_valence_edge_in_hse06_ev": {"mean": 3.81, "standard_deviation": 0.41, "sites": 6}, "below_conduction_edge_in_hse06_ev": {"mean": 1.47, "standard_deviation": 0.55, "sites": 6}, "above_valence_edge_by_site_in_hse06_ev": [3.54, 3.48, 3.56, 3.63, 4.46, 4.17]}, {"from_charge": "0", "to_charge": "+1", "above_valence_edge_in_hse06_ev": {"mean": 0.13, "standard_deviation": 0.27, "sites": 6}, "below_conduction_edge_in_hse06_ev": {"mean": 5.14, "standard_deviation": 0.2, "sites": 6}, "above_valence_edge_by_site_in_hse06_ev": [0.67, 0.02, -0.01, 0.03, -0.06, 0.13], "notes_on_hse06": ["At 2 of the 6 sites it lies within the valence band."]}, {"from_charge": "−1", "to_charge": "0", "above_valence_edge_in_hse06_ev": {"mean": 2.47, "standard_deviation": 0.48, "sites": 6}, "below_conduction_edge_in_hse06_ev": {"mean": 2.81, "standard_deviation": 0.4, "sites": 6}, "above_valence_edge_by_site_in_hse06_ev": [2.28, 3.02, 2.32, 1.91, 2.16, 3.1]}], "u_by_charge_in_hse06_ev": {"+1": {"mean": -1.33, "standard_deviation": 0.63, "sites": 6}, "0": {"mean": 2.85, "standard_deviation": 0.47, "sites": 6}}, "states_in_hse06": [{"charge": "+2", "sites_where_it_is_the_lowest_of_the_charges_tried_somewhere_in_the_gap": 6, "sites_by_unpaired_electrons": {"0": 6}, "bonds_of_the_added_As": {"O": {"mean_number": 4.2, "mean_length_angstrom": 1.71}}, "formation_energy_in_r2scan_ev": {"mean": 2.54, "standard_deviation": 0.56, "sites": 6}}, {"charge": "+1", "sites_by_where_its_carriers_lie": {"on or beside the defect": 6}, "sites_where_it_is_the_lowest_of_the_charges_tried_somewhere_in_the_gap": 0, "sites_by_unpaired_electrons": {"1": 6}, "sites_by_element_with_most_spin": {"As": 6}, "spin_on_the_added_As_where_the_state_has_unpaired_electrons": {"mean": 0.36, "standard_deviation": 0.02, "sites": 6}, "bonds_of_the_added_As": {"O": {"mean_number": 4.2, "mean_length_angstrom": 1.83}, "Zr": {"mean_number": 0.2, "mean_length_angstrom": 3.21}}, "formation_energy_in_r2scan_ev": {"mean": 4.7, "standard_deviation": 0.23, "sites": 6}}, {"charge": "0", "sites_by_where_its_carriers_lie": {"on or beside the defect": 6}, "sites_where_it_is_the_lowest_of_the_charges_tried_somewhere_in_the_gap": 6, "sites_by_unpaired_electrons": {"0": 6}, "bonds_of_the_added_As": {"O": {"mean_number": 3.0, "mean_length_angstrom": 1.78}, "Zr": {"mean_number": 0.5, "mean_length_angstrom": 2.92}, "Al": {"mean_number": 0.2, "mean_length_angstrom": 2.63}}, "formation_energy_in_r2scan_ev": {"mean": 5.7, "standard_deviation": 0.36, "sites": 6}}, {"charge": "−1", "sites_by_where_its_carriers_lie": {"on or beside the defect": 6}, "sites_where_it_is_the_lowest_of_the_charges_tried_somewhere_in_the_gap": 6, "sites_by_unpaired_electrons": {"1": 6}, "sites_by_element_with_most_spin": {"As": 6}, "spin_on_the_added_As_where_the_state_has_unpaired_electrons": {"mean": 0.52, "standard_deviation": 0.05, "sites": 6}, "bonds_of_the_added_As": {"O": {"mean_number": 2.3, "mean_length_angstrom": 1.85}, "Zr": {"mean_number": 0.5, "mean_length_angstrom": 2.97}, "Al": {"mean_number": 0.2, "mean_length_angstrom": 2.69}}, "formation_energy_in_r2scan_ev": {"mean": 9.44, "standard_deviation": 0.58, "sites": 6}}], "film": {"cells": 6, "atoms_in_a_cell": {"Al": 20, "O": 70, "Zr": 20}, "atoms_of_all_its_cells_by_number_of_bonds_in_r2scan": {"Al": {"4": 47, "5": 56, "6": 17}, "O": {"2": 7, "3": 295, "4": 111, "5": 7}, "Zr": {"5": 6, "6": 38, "7": 58, "8": 18}}, "density_in_r2scan_rvv10_g_per_cm3": 4.6, "static_dielectric_constant_in_r2scan": 15.85, "electronic_dielectric_constant_in_r2scan": 3.96, "gap_in_hse06_ev": 5.27, "gap_in_r2scan_ev": 4.08, "cells_found_to_trap_one_hole_stably_with_nothing_added_in_hse06": "6 of 6", "level_of_that_hole_above_valence_edge_in_hse06_ev": {"mean": 0.92, "standard_deviation": 0.11, "sites": 6}, "cells_found_to_trap_one_electron_stably_with_nothing_added_in_hse06": "6 of 6", "level_of_that_electron_above_valence_edge_in_hse06_ev": {"mean": 4.69, "standard_deviation": 0.18, "sites": 6}}, "run_times": ["a batch of r²SCAN relaxations in our DFT code, 125 runs (110 atoms): 10 to 820 s each on 16 vCPUs (AMD EPYC, Intel Xeon).", "a batch of HSE06 relaxations in our DFT code, 44 runs (110 atoms): 38 to 447 s each on 16 vCPUs (AMD EPYC, Intel Xeon).", "a batch of HSE06 single points in our DFT code, 6 runs (110 atoms): 162 to 243 s each on 16 vCPUs (AMD EPYC)."]}